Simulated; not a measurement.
{"formula": "EuClF", "space_group": "P4/nmm", "property": "effective masses", "method": {"name": "r²SCAN without spin–orbit coupling or phonons, as the bare bands' conductivity masses, averaged over each edge's carriers at 300 K", "program": "The DFT code and BoltzTraP2 26.3.1", "known_error": "We have no test on magnets or on bands as narrow as its holes', whose masses depend strongly on the functional, and whose real carriers often hop as small polarons."}, "notes": ["A carrier's mass is the harmonic mean over directions.", "The distance to the next band is the least at one k-point, among the states within 0.1 eV of the edge.", "A density-of-states mass is that of one band with both spins which would hold as many carriers.", "Spin–orbit coupling on its heavy atoms can change the masses markedly.", "Spin–orbit coupling splits a degenerate valence top, and can make the holes' density-of-states mass lighter.", "The moments are held in their order, which a real crystal may have lost at 300 K. Another order, even of nearly the same energy, can halve or double a heavy mass.", "Values are capped at 50 mₑ. A heavier mass is only rough, and the interpolation's noise can make it far too light.", "r²SCAN puts europium's filled 4f states too high, so the holes here may be theirs where a real crystal's aren't.", "The remaining notes are on the crystal's structure and ground state.", "r²SCAN can make the volume of a compound of divalent Eu 5% too small.", "r²SCAN puts europium's filled 4f states too high, so the real gap may be much wider than r²SCAN's.", "r²SCAN can choose the wrong magnetic order, or give one to a crystal that really has none."], "caution": "Some of these results are doubtful; see the notes after them.", "values": {"electron_mass_mₑ": 0.66, "electron_masses_by_direction_mₑ": {"in the ab plane": 0.55, "along c": 1.1}, "electron_density_of_states_mass_mₑ": 0.43, "effective_density_of_conduction_states_at_300_K_per_cm3": 7.1e+18, "conduction_bottom_at": "Γ", "distance_to_the_next_conduction_band_of_its_spin_eV": 0.72, "distance_to_the_conduction_bottom_of_the_other_spin_eV": 0.32, "hole_mass_mₑ": "over 50", "hole_masses_by_direction_mₑ": {"in the ab plane": "over 50", "along c": "over 50"}, "hole_density_of_states_mass_mₑ": "over 50", "valence_top_at": "A", "distance_to_the_next_valence_band_of_its_spin_eV": 0.0, "distance_to_the_valence_top_of_the_other_spin_eV": "over 3"}, "structure": {"origin_choice": 2, "cell": {"a": 4.087, "c": 6.978}, "sites": [["Eu", "2c", 0.25, 0.25, 0.2053], ["Cl", "2c", 0.25, 0.25, 0.6456], ["F", "2a", 0.75, 0.25, 0]], "relaxed_in": "r²SCAN", "starting_structure": "a calculated one from the Materials Project"}, "ground_state": {"method": "r²SCAN", "program": "dft", "energy_above_hull_meV_per_atom": 0, "magnetic_order": "ferromagnetic", "kind_of_order_is_decided_in_this_method": false}, "notes_on_the_results": {"notes": ["Holes, whose edge lies at A: 99 mₑ in the ab plane and 1000 along c, with a harmonic mean of 140. Their density-of-states mass, that of one band with both spins which would hold as many carriers as all their valleys do, is 57 mₑ. Two bands of one spin meet at the edge. The other spin's edge lies about 4.95 eV lower.", "The gap of these bands, 1.07 eV, is well under HSE06's, 3.12, so their edges may be other states than the real ones, or have other shapes.", "The remaining notes are on the crystal's structure and ground state.", "The magnetic order is undecided, since the lowest states are too close to rank with confidence.", "The gap depends on the order: in r²SCAN and on the same k-points, another state, with opposed spins and no net moment, has a gap that is 0.15 eV wider."]}, "run_times": {"this_property": ["r²SCAN single point with band energies, 4 runs (6 atoms, 392 k-points, spin-polarised): from 13 s (bands at 1 k-point) to 20 s (bands at 60 k-points) on 4 vCPUs (AMD EPYC), summing to 71 s.", "r²SCAN single point with band energies, 2 runs (6 atoms, 392 k-points, bands at 320 k-points, spin-polarised): 10 to 15 s each on 16 vCPUs (AMD EPYC).", "BoltzTraP2, band interpolation and Boltzmann transport (6 atoms, 16 bands, 147 irreducible k-points): 11 s on 4 vCPUs (Intel Xeon).", "Together these used 12 vCPU-minutes."]}}